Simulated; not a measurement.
{"formula": "Sc6P3SeS2", "space_group": "C2/m", "property": "relaxed structure and formation energy", "method": {"name": "r²SCAN", "program": "dft", "known_error": "On compounds other than oxides and halides in our tests, it missed measured formation enthalpies by 0.06 eV per atom and volumes by 1.6% on average. Its competing phases and elements may have used any of our builds. Put on one zero, their energies agreed within 0.13 meV per atom in nine of ten, but about one magnetic run in fifty ended in another state."}, "notes": ["A learned potential took the relaxation's first steps, and DFT finished it. No distortion of lower symmetry was looked for, except any that an order of spins or orbitals brings, so the crystal may be unstable against one.", "The hull is built from a list of measured and predicted phases of these elements, in the same method. Most of those were relaxed by a learned potential and then loosely by DFT, which in a few left the potential's cell as it was.", "In our tests the cohesive energies of 22 transition metals missed by 0.4 eV per atom on average, and a compound carries its elements' errors in proportion.", "The states at the Fermi level are averaged over about 0.1 eV.", "A label such as Sc1 counts that element's sites, in the structure's order.", "The formation energy is relative to hcp Sc (ferromagnetic in r²SCAN, unlike the real metal; the moments lower that metal by about 40 meV per Sc atom), black P (measured enthalpies usually start from red P or else from white P, which lies higher), trigonal Se and orthorhombic S₈.", "Our list of phases has no other structure of this formula, so none was compared."], "structure": {"cell": {"a": 16.409, "b": 3.743, "c": 7.543, "beta": 103.8}, "sites": [["Sc", "4i", 0.1646, 0, 0.089], ["Sc", "4i", 0.1726, 0, 0.5788], ["Sc", "4i", 0.4981, 0, 0.7649], ["P", "2a", 0, 0, 0], ["P", "4i", 0.3343, 0, 0.6676], ["Se", "2c", 0, 0, 0.5], ["S", "4i", 0.3327, 0, 0.1663]], "relaxed_in": "r²SCAN", "before_relaxation": {"source": "a calculated one from the Alexandria database", "space_group": "C2/m", "cell": {"a": 16.432, "b": 3.747, "c": 7.541, "beta": 103.85}, "sites": [["Sc", "4i", 0.1649, 0, 0.0885], ["Sc", "4i", 0.1727, 0, 0.5793], ["Sc", "4i", 0.4983, 0, 0.7649], ["P", "2a", 0, 0, 0], ["P", "4i", 0.3345, 0, 0.6678], ["Se", "2c", 0, 0, 0.5], ["S", "4i", 0.3327, 0, 0.1666]]}}, "values": {"formation_energy_eV_per_atom": -1.922, "energy_above_hull_meV_per_atom": 9, "cohesive_energy_eV_per_atom": 5.48, "band_gap_eV": 0.0, "states_at_fermi_level_per_eV_per_atom": 0.37, "unenhanced_sommerfeld_coefficient_mJ_per_K2_per_mol_of_atoms": 0.86, "density_g_per_cm3": 3.73, "volume_Å3_per_atom": 18.75, "magnetic_order": "none", "dimensions_of_bonding": 3, "is_polar": false, "nearest_neighbours_Å": {"Sc–P": 2.57, "Sc–S": 2.68, "Sc–Se": 2.74}, "neighbours": {"Sc1": "3 P at 2.62 Å, 3 S (1 at 2.68 and 2 at 2.69 Å) and 9 Sc at 3.64 to 3.74 Å [ScP₃S₃ octahedron]", "Sc2": "3 P (1 at 2.58 and 2 at 2.62 Å), 2 S at 2.70 Å, 1 Se at 2.75 Å and 10 Sc at 3.58 to 3.88 Å [ScP₃S₂Se octahedron]", "Sc3": "3 P (2 at 2.57 and 1 at 2.61 Å), 1 S at 2.70 Å, 2 Se at 2.74 Å and 9 Sc at 3.53 to 3.82 Å [ScP₃SSe₂ octahedron, angles 86 to 93°]", "P1 and P2": "6 Sc at 2.57 to 2.62 Å", "Se": "6 Sc (4 at 2.74 and 2 at 2.75 Å)", "S": "6 Sc (1 at 2.68, 2 at 2.69 and 3 at 2.70 Å)"}, "lowest_mixture_of_other_formulas": [{"formula": "Sc2PS", "space_group": "R-3m", "share_of_atoms": 0.667, "formation_energy_eV_per_atom": -1.966, "structure_is_by_analogy": true}, {"formula": "Sc2PSe", "space_group": "P6_3/mmc", "share_of_atoms": 0.333, "formation_energy_eV_per_atom": -1.861, "structure_is_by_analogy": true}], "energy_above_that_mixture_meV_per_atom": 9}, "notes_on_the_results": {"notes": ["Through its 3 P and 3 S, Sc1 shares edges with 12 Sc, and corners with 6 Sc (Sc–P/S–Sc 178 to 180°). Through its 3 P, 1 Se and 2 S, Sc2 shares edges with 12 Sc, and corners with 6 Sc (Sc–P/S/Se–Sc 178 to 180°). Through its 3 P, 2 Se and 1 S, Sc3 shares edges with 12 Sc, and corners with 6 Sc (Sc–P/S/Se–Sc 179 to 180°).", "No lower state came from starting with parallel spins."]}, "run_times": {"relaxation_and_ground_state": ["The learned potential PET-MAD, first guess at the structure, which DFT may not use (12 atoms): 10 s on 4 vCPUs (AMD EPYC).", "r²SCAN single point, 2 runs (12 atoms): 12 s (36 k-points, spin-polarised) and 14 s (160 k-points, light settings) on 4 vCPUs (AMD EPYC).", "r²SCAN single point, 3 runs (12 atoms): from 7 s (450 k-points) to 9 s (160 k-points, spin-polarised, light settings) on 16 vCPUs (AMD EPYC), summing to 25 s.", "r²SCAN relaxation (12 atoms, 200 k-points, 4 steps): 16 s on 16 vCPUs (AMD EPYC).", "r²SCAN single point with band energies (12 atoms, 240 k-points, bands at 282 k-points): 15 s on 16 vCPUs (AMD EPYC).", "Together these used 17 vCPU-minutes."]}}